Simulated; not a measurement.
{"formula": "BiSiSe3", "space_group": "R-3", "property": "refractive index and optical absorption", "method": {"name": "r²SCAN+rVV10 by independent particles, moved to HSE06's gap, without excitons, local fields, phonons or spin–orbit coupling", "program": "dft", "known_error": "In our test on PbTe, whose gap spin–orbit coupling nearly closes, this method falsely made it a solar cell of 28% efficiency."}, "notes": ["Local fields would lower the index and the absorption most for light polarised perpendicular to its layers. In our tests on four layered semiconductors, that index less the one within the layers was 0.2 to 0.6 too high, so a large birefringence may be half the real one, and a small one many times too small or of the wrong sign. If p, d or f levels of Bi form a band edge, spin–orbit coupling mixes them, which can brighten a weak or forbidden transition, though not one that parity forbids, and can shrink the spread between polarisations.", "The onsets share the error of HSE06's gap. In our tests on 56 compounds of Tl, Pb or Bi, HSE06 without spin–orbit coupling missed the measured gap by 0.5 eV on average, and was usually too wide.", "Coordinates of k are in the reciprocal axes of the conventional cell.", "The remaining notes are on the crystal's structure and ground state.", "The ground state's two gaps alone don't show whether spin–orbit coupling has inverted the bands.", "Without spin–orbit coupling, the gap in r²SCAN+rVV10 of a compound of Pb, Bi or Po can be far wider than the real one, as it is in PbTe and Bi₂Te₃.", "With spin–orbit coupling a gap in r²SCAN+rVV10 is usually too narrow, unless the bands are inverted, so it needn't be nearer the real one than the gap without."], "caution": "Some of these results are doubtful; see the notes after them.", "values": {"refractive_index_at_long_wavelengths": 3.22, "electronic_permittivity": 10.4, "refractive_index_at_589_nm": 3.96, "refractive_index_at_589_nm_by_polarisation": {"across c": 4.09, "along c": 3.68}, "birefringence_at_long_wavelengths": 0.204, "birefringence_at_589_nm": 0.408, "abbe_number": null, "onset_of_direct_absorption_at_1_per_μm_eV": 1.81, "onset_above_band_gap_eV": 0.51, "onset_of_direct_absorption_at_10_per_μm_eV": 2.44, "direct_absorption_at_589_nm_per_μm": 2.8, "efficiency_of_an_ideal_solar_cell_0.5_μm_thick_by_direct_absorption_percent": 22.3}, "structure": {"cell": {"a": 6.797, "c": 20.546}, "sites": [["Bi", "6c", 0, 0, 0.167], ["Si", "6c", 0, 0, 0.4442], ["Se", "18f", 0.0017, 0.3206, 0.5908]], "relaxed_in": "r²SCAN+rVV10", "starting_structure": "a guess, made by putting other elements into another crystal's structure, and relaxing or resizing it with learned potentials"}, "ground_state": {"method": "r²SCAN+rVV10", "program": "dft", "energy_above_hull_meV_per_atom": 0, "magnetic_order": "none"}, "notes_on_the_results": {"notes": ["Spin–orbit coupling takes much of HSE06's gap, so this spectrum, which lacks it, may be far from the real one.", "Every transition is moved up by 0.26 eV, which makes the least direct gap 1.30 eV, as in HSE06. That is also its band gap.", "The transition across r²SCAN+rVV10's least direct gap, at the zone-boundary point k = (0, 0, 1.5), is weak: its Kane energy 2|p|²/m is 0.85 eV, as a mean over polarisations (0.00 across c and 2.6 along c). The first transition at that point whose mean Kane energy is 1 eV or more lies 1.18 eV higher.", "Direct absorption that is under 1 per μm, but can still matter in a thick piece, begins at the least direct gap of 1.30 eV.", "Some polarisation reaches 1 per μm at 1.40 eV, and at 1.94 eV all of them do, a spread of 0.53 eV. By axis, it is first reached at 1.94 eV across c and 1.40 eV along c.", "Up to 8 eV, the mean ε₂, smoothed, has peaks of 21 at 3.5 eV and 7.5 at 6.7 eV.", "Light of 589 nm lies above the direct gap, so the index there is the real part of a complex one, which we haven't tested and which can change fast with the wavelength. The mean index rises by 0.5567 from 656 to 486 nm, for an Abbe number of 5.3, which doesn't count, since the crystal absorbs at or near those wavelengths.", "Sunlight (AM1.5G) offers 35.8 mA/cm² above the band gap of 1.30 eV, of which a film 500 nm thick on a mirror, with no reflection at its front, absorbs 24.3. With only the radiative loss of a perfect absorber with that gap, a film's efficiency would be 22.3%.", "Spin–orbit coupling, which is left out, narrows the least direct gap by 0.58 eV, and may move the onsets by as much. The absorption at 589 nm could then be much stronger. A solar cell's efficiency could be far from this one."]}, "run_times": {"this_property": ["HSE06 single point with band energies (10 atoms, 4×4×4 k-mesh, bands at 1 k-point): 38 s on 16 vCPUs (AMD EPYC).", "r²SCAN+rVV10 single point with independent-particle optics, 2 runs (10 atoms, 4×4×4 k-mesh): 22 s (1 k-point for the optics, 16 empty bands) and 5.2 min (50 empty bands) on 4 vCPUs.", "Together these used 32 vCPU-minutes."]}}